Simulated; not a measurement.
{"formula": "KNaSmTaO5", "space_group": "P4/nmm", "property": "point defect", "of": {"defect": "K on Na's site"}, "method": {"name": "HSE06 supercell at one k-point, with the atoms held where r²SCAN left them after a search in PBEsol, and corrected for its size", "program": "VASP 6.6.1, with our DFT code for the band gap and the permittivities, and pydefect 0.10.1 for the correction"}, "notes": ["Charges from +2 to −2 were calculated, in a supercell of 72 atoms whose images lie 11.4 Å apart. There, at one mean-value k-point, away from Γ, VASP relaxed 16 defect structures with PBEsol, and then, with r²SCAN, the best at each charge that the defect held. A relaxation stops, often at its first step in the second functional, once it is predicted to gain under 4 meV more in the first or 8 meV in the second, and that gain is counted. One that runs out of steps may have up to 50 meV left. The size correction (after Kumagai and Oba) uses a static permittivity of 12.2 to 12.8 by axis.", "An electron that might trap itself beside it wasn't sought.", "The remaining notes are on the crystal's structure and ground state.", "Sm is calculated as trivalent, with its 4f electrons held in the core, so their moment and levels are left out. Its PAW file is pslibrary's, regenerated with an added f projector that was set by agreement with VASP.", "Sm's empty 4f level may really lie below the conduction band, and narrow the gap.", "The gap in r²SCAN is usually too narrow, unless a real 4f level lies inside it.", "The ground state's values with spin–orbit coupling are our DFT code's without it, plus the changes that VASP finds in r²SCAN, since our DFT code can't add it with our PAW files that hold 4f electrons in the core."], "caution": "Some of these results are doubtful; see the notes after them.", "structure": {"origin_choice": 2, "cell": {"a": 5.691, "c": 8.226}, "sites": [["K", "2a", 0.75, 0.25, 0], ["Na", "2c", 0.25, 0.25, 0.2411], ["Sm", "2b", 0.75, 0.25, 0.5], ["Ta", "2c", 0.25, 0.25, 0.7407], ["O", "2c", 0.25, 0.25, 0.9649], ["O", "8j", 0.0187, 0.0187, 0.6693]], "relaxed_in": "r²SCAN", "starting_structure": "a calculated one from the Materials Project"}, "values": {"stable_charges": null, "transition_levels": null}, "ground_state": {"method": "r²SCAN", "program": "our DFT code", "energy_above_hull_meV_per_atom": 0, "magnetic_order_without_4f_moments": "none"}, "notes_on_the_results": {"notes": ["VASP then ran HSE06 on three of the defect's structures and on the perfect cell, with the atoms held. Those are the states that were stable in r²SCAN or might become so, and the hybrid hasn't tested any other charge. The valence-band top is the perfect cell's highest level, moved by r²SCAN's step from its k-point to the true top, and the gap of 5.1 eV is HSE06's by our DFT code. These values leave out spin–orbit coupling, which hardly changes the ground state's gap. The 4f electrons of Sm are held in the core, so any band edge, level or trapping that they would bring is left out.", "Its levels in HSE06 aren't settled, since the study in r²SCAN, with self-interaction taken out, traps a hole on it, and the hybrid binds it less than that study does, and by under 0.6 eV if at all, on a structure from that study.", "Counting from the valence-band top, the study from r²SCAN's energies, in the same gap, has (+2/+1) unsettled at 0.10 eV; (+1/0) at 0.89 eV. That study's energy at a charge of +1 isn't plain r²SCAN's, whose self-interaction tends to spread a carrier. The trapped hole's energy is taken from its orbital, as calculated in the same structure without that carrier. Not all of that study's levels are settled.", "These further numbers aren't settled. By HSE06's own states, at +2, +1 and 0, the metastable (+1/0) lies 0.56 eV above the valence-band top, and (+2/0) lies 0.71 eV above the valence-band top."], "on_the_method": {"known_error": "This sort of defect wasn't checked systematically, but donors' levels deeper than 0.1 eV were 0.3 eV from measured ones on average, and anion vacancies' 0.5 eV."}}, "run_times": {"this_property": ["Our DFT code, r²SCAN single point (18 atoms, 36 k-points): 11 s on 4 vCPUs (Intel Xeon).", "Our DFT code, HSE06 single point (18 atoms, 32 k-points): 41 s on 16 vCPUs (Intel Xeon).", "Our DFT code, r²SCAN single point with band energies (18 atoms, 64 k-points, bands at 4 k-points): 17 s on 4 vCPUs (Intel Xeon).", "Our DFT code, r²SCAN DFPT Γ-point phonons, permittivity and Born charges with their ground state (18 atoms, 36 k-points): 3.5 min on 16 vCPUs (AMD EPYC).", "pydefect, finite-size charge corrections, 20 runs: 2 to 3 s each on 4 vCPUs, summing to 46 s.", "Its runs, timed or not, include those on the perfect crystal, and the semilocal search for the defect's structures."]}}